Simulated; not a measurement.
{"material": "amorphous Ge₀.₉Ti₀.₁O₂ on monolayer WS₂", "family": "amorphous insulators on monolayer channels", "design": {"channel": "WS2", "host": "Ge", "guest": "Ti", "share": 0.1, "nitrogen": 0}, "what": "band alignment of amorphous Ge₀.₉Ti₀.₁O₂ and monolayer WS₂, as the mean of 16 stacks", "method": "A stack is periodic, with one perfect trigonal prismatic sheet of 12 formula units between the two faces of a film of the insulator. The film was melted and quenched alone by the learned potential PET-MAD, with every mass set to 25 u, and four hydrogens on each face, which extra anions balance (two H₂O in an oxide). Restraints kept it within 21 Å, the anions apart, and each hydrogen on an anion near its face. That potential, with D3's dispersion, laid the sheet on the film and set the stack's height. Then r²SCAN+rVV10 relaxed its atoms for up to about eight steps at Γ, and r²SCAN at one other k-point lined up the sheet and the film's middle by the potentials at their atoms. The insulator's edges are medians over 6 cells of the glass alone, which PET-MAD quenched and r²SCAN relaxed. They are from PBE0 with 1/ε∞ of exact exchange, in one snapshot of PET-MAD's zero-point and 300 K vibrations. The sheet is cut from the 2H crystal, as r²SCAN+rVV10 relaxes that. Its edges are the free sheet's in HSE06, each moved as spin–orbit coupling moves r²SCAN's. The code is our DFT code, but for the crystal, the spin–orbit shifts and the glass's ε∞, which are VASP's. The optical permittivity is from r²SCAN in VASP.", "check_against_measurements": {"summary": "This method failed its check, against 20 barriers for holes by photoemission on MoS₂ and WS₂ of one or more layers. A change of insulator was 1.31 eV off (root mean square), where 0.5 was allowed and predicting no change gives 1.28. The values were 1.0 eV off, and the worst, one each of TiO₂ and ZnO, 2.5 eV. Three changes of channel on silica were 0.95 eV off, against 0.57. Six conduction edges by internal photoemission were from 0.4 eV too low to 1.4 eV too high. These figures are from before hydrogen was tethered to the anions in the melt. The channel's gap, which the barrier for electrons subtracts, is unchecked, as are the density, the permittivity and the bonds.", "properties": {}}, "caveats": ["The barriers rest on the dipoles of the film's faces, which the potential and the assumed amount of hydrogen set, and the standard errors leave that out. The potential feels no long-range field, and nothing keeps a film unpolarised. So a stack's barriers are for the film's middle, between faces whose own can differ by 2 eV. An insulator that is grown on a sheet may meet it quite differently, and its screening of the sheet's gap isn't included.", "A stack has a gap if r²SCAN gives it over 0.3 eV at its one k-point. The others are averaged in, and the mean is unsound if they are the majority.", "By our own rule, a cell is partly crystallised if its cations' strongest Bragg peak is over half a perfect crystal's. Glassy ones have 0.15 to 0.4 of it, and some lie between.", "The hybrid's gaps of these glasses can miss those of real films by about 2 eV either way. Silica's is 9.9 eV against a measured 8.9 (Afanas'ev and Stesmans, 2000).", "The quick quench leaves defects in some films, such as molecules of water, or silicon with under four anions."], "percent_of_stacks_with_a_gap": 100.0, "channel_gap_ev": 2.09, "values": {"electron_barrier_ev": 0.272, "hole_barrier_ev": 4.384, "insulator_gap_ev": 6.746, "density_g_cm3": 3.523, "optical_permittivity": 2.685}, "standard_errors_of_sampling": {"electron_barrier_ev": 0.124, "hole_barrier_ev": 0.141, "insulator_gap_ev": 0.159, "density_g_cm3": 0.068, "optical_permittivity": 0.035}, "standard_deviation_between_stacks_ev": 0.404, "with_the_glass_edges_from": {"r2scan": {"electron_barrier_ev": -0.768, "hole_barrier_ev": 2.537}, "hse06": {"electron_barrier_ev": -0.398, "hole_barrier_ev": 3.347}, "dielectric_dependent_pbe0_at_rest": {"electron_barrier_ev": 0.408, "hole_barrier_ev": 4.637}}, "partly_crystallised_but_counted_with_the_rest": {"stacks": "0 of 16", "cells_of_the_glass": "0 of 6"}, "estimate_for_four_sheets": {"how": "No such stack was calculated. Four free sheets' edges are placed by the potentials at their outermost sheet's atoms, in the monolayer's line-up. They are from a 6×6 k-mesh, which can widen the gap by about 0.1 eV.", "electron_barrier_ev": 0.307, "hole_barrier_ev": 4.765, "channel_gap_ev": 1.674}, "definitions": "The barrier for holes is the channel's valence edge less the insulator's, and that for electrons is the insulator's conduction edge less the channel's. By our own rule, the glass's valence edge passes over one filled level for every 20 anions, which in oxides usually puts it 0.2 to 0.7 eV under the highest, and with nitrogen can put it further. Its conduction edge passes over up to as many empty levels that are spread over fewer than ten atoms.", "run_times": ["r²SCAN and HSE06 on the channel in our DFT code, 2 runs (3 to 12 atoms): 22 to 28 s each on 16 vCPUs (AMD EPYC, Intel Xeon).", "melt, quench and vibrations of the glass with PET-MAD, 6 runs (114 atoms): 1,868 to 2,656 s each on 4 vCPUs (AMD EPYC).", "r²SCAN relaxation of the glass in our DFT code, 6 runs (114 atoms): 169 to 753 s each on 16 vCPUs (AMD EPYC).", "levels of the glass in our DFT code, once with HSE06 and twice with dielectric-dependent PBE0, 6 runs (114 atoms): 479 to 889 s each on 16 vCPUs (AMD EPYC, Intel Xeon).", "melt and quench of the film with PET-MAD, 16 runs (135 atoms): 2,053 to 2,672 s each on 4 vCPUs (AMD EPYC).", "relaxation of the sheet on the film with PET-MAD and D3, 16 runs (171 atoms): 471 to 652 s each on 4 vCPUs (AMD EPYC).", "r²SCAN+rVV10 relaxation of the stack in our DFT code, 16 runs (171 atoms): 88 to 171 s each on 16 vCPUs (AMD EPYC, Intel Xeon)."]}